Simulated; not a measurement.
{"formula": "LuSc3(BO3)4", "space_group": "P-1", "property": "refractive index and optical absorption", "method": {"name": "r²SCAN by independent particles, moved to HSE06's gap, without excitons, local fields, phonons or spin–orbit coupling", "program": "dft", "known_error": "In our tests on 54 crystals with direct gaps over 1.2 eV, it missed the refractive index measured below the gap by 3% on average, while Abbe numbers were about a quarter too high, and absorption near the edge was often only half the measured."}, "notes": ["r²SCAN puts lutetium's filled 4f level too high, so it may form the valence top here or mix into it, where a real crystal's doesn't.", "The onsets share the error of HSE06's gap. In our tests on 19 crystals other than halides to which it gave over 6 eV, HSE06 missed the measured gap, mostly an edge of absorption, by 0.65 eV on average, and was usually too narrow.", "Coordinates of k are in the reciprocal axes of the conventional cell.", "The remaining notes are on the crystal's structure and ground state.", "The gap in r²SCAN is typically 20 to 30% too narrow, by our tests."], "caution": "The crystal's structure or ground state is in some doubt; see the notes after the results.", "structure": {"cell": {"a": 4.799, "b": 5.865, "c": 7.589, "alpha": 104.85, "beta": 90.05, "gamma": 90.03}, "sites": [["Lu", "1a", 0, 0, 0], ["Sc", "1b", 0, 0, 0.5], ["Sc", "1e", 0.5, 0.5, 0], ["Sc", "1h", 0.5, 0.5, 0.5], ["B", "2i", 0.0018, 0.4951, 0.7473], ["B", "2i", 0.4982, 0.9977, 0.2562], ["O", "2i", 0.1439, 0.3538, 0.6021], ["O", "2i", 0.1491, 0.6323, 0.8919], ["O", "2i", 0.2121, 0.9985, 0.2595], ["O", "2i", 0.286, 0.4974, 0.2506], ["O", "2i", 0.3525, 0.8541, 0.6058], ["O", "2i", 0.3669, 0.1487, 0.8896]], "relaxed_in": "r²SCAN", "starting_structure": "a guess, made by putting other elements into another crystal's structure, and relaxing or resizing it with learned potentials"}, "values": {"refractive_index_at_long_wavelengths": 1.81, "electronic_permittivity": 3.26, "refractive_index_at_589_nm": 1.83, "refractive_index_at_589_nm_by_polarisation": {"at 30° from b": 1.78, "at 7° from a": 1.85, "at 45° from c": 1.85}, "birefringence_at_long_wavelengths": 0.065, "birefringence_at_589_nm": 0.067, "abbe_number": 56, "onset_of_direct_absorption_at_1_per_μm_eV": 6.42, "onset_above_band_gap_eV": 0.12, "onset_of_direct_absorption_at_10_per_μm_eV": 6.92, "direct_absorption_at_589_nm_per_μm": 0, "efficiency_of_an_ideal_solar_cell_0.5_μm_thick_by_direct_absorption_percent": 0.0}, "ground_state": {"method": "r²SCAN", "program": "dft", "energy_above_hull_meV_per_atom": 6, "magnetic_order": "none"}, "notes_on_the_results": {"notes": ["Every transition is moved up by 1.56 eV, which makes the least direct gap 6.30 eV, as in HSE06. That is also its band gap. The calculated cell is nearly 2 copies of a smaller one, whose bands it folds together, so the least direct gap here may be an indirect gap of that smaller cell.", "The transition across r²SCAN's least direct gap, at the zone-boundary point k = (0.5, −0.5, 0) in this cell's folded zone, is weak: its Kane energy 2|p|²/m is 0.03 eV, as a mean over polarisations. The first transition at that point whose mean Kane energy is 1 eV or more lies 1.32 eV higher.", "Some polarisation reaches 1 per μm at 6.36 eV, and at 6.60 eV all of them do, a spread of 0.24 eV. The first polarisation lies at 32° from b and the last at 50° from c, 87° apart.", "Up to 13 eV, the mean ε₂, smoothed by 0.1 eV, has a peak of 4.3 at 10.5 eV.", "The remaining notes are on the crystal's structure and ground state.", "Learned potentials relaxed some other structures of this formula and put them higher, and DFT didn't calculate them, so one may still be lower."]}, "run_times": {"this_property": ["HSE06 single point with band energies (20 atoms, 36 k-points, bands at 7 k-points): 22 s on 16 vCPUs (AMD EPYC).", "r²SCAN single point with independent-particle optics (20 atoms, 90 k-points, 141 bands, k·p interpolation between the k-points): 22 s on 16 vCPUs (AMD EPYC).", "r²SCAN single point with independent-particle optics (20 atoms, 90 k-points, 1 k-point for the optics, 54 empty bands): 11 s on 16 vCPUs (AMD EPYC).", "Together these used 15 vCPU-minutes."]}}